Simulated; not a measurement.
{"formula": "YCmS3", "space_group": "Cmcm", "property": "band gap", "method": {"name": "HSE06, without phonons or spin–orbit coupling, but for the values that name the coupling", "program": "dft", "known_error": "We have no test on such magnets, and in our tests on four magnetic dioxides of actinides HSE06 missed the measured gap by 0.3 eV on average."}, "notes": ["Whether the gap is direct is judged in the zone of the magnetic cell, which is twice as large as the crystal's primitive cell and folds its bands.", "That is with the moments along c, and is only an estimate, since a magnet's band edges may be other states in the two methods.", "The remaining notes are on the crystal's structure and ground state.", "Nearly all the compounds of Cm from which the hull is built are copies of like elements' compounds, so a missing competing phase is likelier than usual.", "r²SCAN can choose the wrong magnetic order, or give one to a crystal that really has none."], "values": {"band_gap_eV": 1.65, "gap_type": "indirect", "least_direct_gap_eV": 2.07, "band_gap_with_spin_orbit_eV": 1.64}, "structure": {"cell": {"a": 3.868, "b": 12.691, "c": 9.564}, "sites": [["Y", "4a", 0, 0, 0], ["Cm", "4c", 0, 0.2512, 0.25], ["S", "4c", 0, 0.9059, 0.25], ["S", "8f", 0, 0.3559, 0.5679]], "relaxed_in": "r²SCAN", "starting_structure": "a guess, made by putting other elements into another crystal's structure, with its cell estimated from like compounds, by learned potentials and a fit to DFT's volumes"}, "ground_state": {"method": "r²SCAN", "program": "dft", "energy_above_hull_meV_per_atom": 13, "band_gap_eV": 1.18, "band_gap_with_spin_orbit_eV": 1.17, "magnetic_order": "antiferromagnetic"}, "notes_on_the_results": {"notes": ["The gap with spin–orbit coupling is HSE06's, less the 0.01 eV that the coupling takes from the gap in r²SCAN on this structure."]}, "run_times": {"this_property": ["HSE06 single point with band energies (20 atoms, 20 k-points, bands at 5 k-points, spin-polarised): 11 min on 16 vCPUs (Intel Xeon).", "PBEsol+U single point (20 atoms, 6 k-points, spin-polarised): 18 s on 4 vCPUs (Intel Xeon).", "HSE06 single point (20 atoms, 20 k-points, spin-polarised): 4.4 min on 16 vCPUs (Intel Xeon).", "Together these used 4.2 vCPU-hours."]}}